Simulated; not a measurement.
{"material": "amorphous C₈₄Si₉O₇ at 2.307 g/cm³", "nominal_atomic_percent": {"C": 84.0, "O": 7.0, "Si": 9.0}, "how_its_cells_were_made": "Learned potentials (NEPs) cooled 6 melts of about 100 atoms (starting temperature 4500 to 4900 K) at 160 to 680 K/ps, at the stated density. Of several coolings of each, the amorphous one of lowest energy was annealed by the learned potential PET-MAD. The amorphous ones were 4 from NEP89. VASP, in r²SCAN+rVV10 without spin, then relaxed each glass's atoms at 0 K. Springs hindered gas molecules from forming while it was hot, and O from bonding to C or H. The density is an input. So fast a quench leaves far more dangling bonds than a real film has, and the composition may really crystallise or unmix.", "cells": 4, "density": {"method": "It's an input.", "g_per_cm3": 2.31}, "pressure": {"method": "The static pressure at that density, in r²SCAN+rVV10 by our DFT code.", "known_error": "It was within 1.5 GPa of VASP's in 19 films. It depends on the quench, and isn't a prediction of a deposited film's stress.", "gpa": -3.3}, "thermal_conductivity": {"method": "Calculated by the harmonic theory of Allen and Feldman, in r²SCAN+rVV10 without spin, by our plane-wave PAW DFT code. That relaxed each cell's atoms again at its volume, to 0.003 eV/Å, and found its force constants by perturbation theory, at 500 eV and the k-point (¼, ¼, ¼). They were interpolated to 4×4×4 wavevectors. The long-ranged forces of the Born charges are left out in every cell, where the filled and empty levels at that k-point, which may be a defect's, lie within 0.5 eV, and the levels there are smeared by 0.05 eV. A mode's diffusivity sums its couplings to the others by the heat flux, and we gave that sum's delta function a Gaussian's standard deviation of 2.4 to 2.5 meV, which is four spacings of the lower half of the modes. The modes have Bose–Einstein statistics, and the structure is frozen at every temperature. Anharmonicity, the long free paths of sound waves, any electrons' heat and a film's interfaces are left out.", "known_error": "It failed its check, and can read far too low. For 17 films of silicon nitride, silicon and carbon at room temperature, it gave a median 0.7 of the measured value, and 0.4 to 1.0 for eight in ten. It told them apart no better than one constant does. Hydrogenated silicon came out at a third of the measured value, and a bulk diamond-like carbon at under a tenth. Three carbon films read 0.8 to 1.5 at room temperature, and 0.4 to 0.9 at 100 K.", "numerical_tests": "In tests on ten networks' cells, more k-points moved the value at 300 K by 1% or less, and the Born charges' forces by up to 3%. Twice the atoms raised silicon's by 11%. VASP's force constants, with our own sum, agreed within about 1% in one cell.", "cautions": ["Some of these results are doubtful; see the notes after them."], "at_300_k_w_per_m_k": 1.47, "its_standard_error_over_the_cells": 0.06, "by_cell_at_300_k_w_per_m_k": {"1": 1.57, "2": 1.55, "3": 1.45, "4": 1.31}, "thermal_diffusivity_at_300_k_mm2_per_s": 0.826, "by_temperature_w_per_m_k": {"100 K": 0.424, "150 K": 0.736, "200 K": 1.02, "250 K": 1.27, "300 K": 1.47, "400 K": 1.77, "500 K": 1.97, "600 K": 2.1}, "notes_on_the_results": {"cautions": ["In every cell, halving or doubling the Gaussian changes the value at 100 K by 11 to 15%."]}}, "minimum_thermal_conductivity": {"method": "Cahill and Pohl's formula, for comparison, with the speeds of sound from Voigt's averages of VASP's r²SCAN+rVV10 elastic constants. For those a learned potential proposed how the ions follow a strain.", "known_error": "For 17 films, the value at 300 K was a median 0.75 of the measured one, and 0.55 to 1.5 for eight in ten. It told them apart no better than one constant does.", "longitudinal_and_transverse_speeds_km_per_s": [10.9, 6.42], "at_300_k_w_per_m_k": 1.7, "at_high_temperature_w_per_m_k": 2.9}, "thermodynamics": {"method": "Our harmonic sums over the same r²SCAN+rVV10 modes of our DFT code, at constant volume.", "known_error": "They weren't checked against measurements. They leave out anharmonicity, expansion, the glass transition and the configurational entropy.", "heat_capacity_j_per_g_k": {"100 K": 0.161, "150 K": 0.315, "200 K": 0.476, "250 K": 0.63, "300 K": 0.772, "400 K": 1.01, "500 K": 1.19, "600 K": 1.33}, "vibrational_entropy_at_300_k_j_per_k_and_mole_of_atoms": 7.31, "zero_point_energy_mev_per_atom": 147.0}, "vibrations": {"method": "Our sums over the same harmonic r²SCAN+rVV10 modes and Allen–Feldman diffusivities of our DFT code, with the cells pooled. A participation ratio is 1 where all atoms share a mode's energy equally.", "known_error": "They weren't checked against measurements. In four cells of various glasses, VASP's wavenumbers agreed within about 5 cm⁻¹ (root mean square). So small a cell describes the lowest band poorly, and overstates a localised mode's participation ratio.", "columns": ["per cent of the modes", "their mean diffusivity in mm²/s", "per cent of the conductivity at 300 K", "their mean participation ratio at Γ"], "by_wavenumber_per_cm": {"0 to 100": [0.8, 2.785, 6.1, null], "100 to 200": [4.9, 1.074, 14.3, 0.34], "200 to 300": [6.9, 0.996, 17.4, 0.38], "300 to 400": [8.3, 0.93, 17.4, 0.42], "400 to 500": [8.7, 0.81, 13.9, 0.44], "500 to 600": [8.0, 0.752, 10.0, 0.48], "600 to 700": [8.8, 0.679, 8.1, 0.48], "700 to 800": [9.6, 0.55, 5.7, 0.46], "800 to 900": [6.6, 0.586, 3.3, 0.37], "900 to 1000": [5.1, 0.515, 1.7, 0.27], "1000 to 1100": [5.6, 0.411, 1.1, 0.26], "1100 to 1200": [5.3, 0.312, 0.6, 0.28], "1200 to 1300": [5.9, 0.224, 0.3, 0.25], "1300 to 1400": [5.8, 0.155, 0.2, 0.23], "1400 to 1500": [5.1, 0.092, 0.1, 0.16], "1500 to 1600": [2.8, 0.057, 0.0, 0.1], "1600 to 1700": [1.0, 0.039, 0.0, 0.06], "1700 to 1800": [0.2, 0.001, 0.0, 0.03], "1800 to 1900": [0.2, 0.0, 0.0, 0.02], "1900 to 2000": [0.1, 0.0, 0.0, 0.02], "2000 to 2100": [0.2, 0.0, 0.0, 0.02]}}, "notes_on_the_results": {"remarks": ["2 of the 6 melts ended with crystallites or stacked layers, and are left out."]}, "run_times": ["r²SCAN+rVV10 relaxation, perturbation theory and Allen–Feldman sums in our DFT code, 4 runs (100 atoms): 382 to 444 s each on 16 vCPUs (AMD EPYC)."]}